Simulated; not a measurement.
{"film": "Ir", "face": "Ir(111)", "precursor": "Ir(Me-amd)(CO)2", "co_reactants": ["Si2H6"], "abbreviations": {"HMe-amd": "N,N'-dimethylacetamidine, C4H10N2", "Me-amd": "N,N'-dimethylacetamidinate, C4H9N2"}, "about": "A calculated cycle of thermal atomic layer deposition (ALD), in growth on one face of the film itself, so it says nothing of nucleation on another material. Its values are calculated, and use a measurement only where they say so. The precursor and the process may never have been tried, and volatility wasn't calculated. * marks an adsorbed species, (g) a gas and (s) a solid. Formulas show which atoms are joined, and no multiple bonds.", "caveat": "In rev-vdW-DF2's tests of this slab with Cl, CO and an adatom, a finer k-mesh than the energies' moved an energy of adsorption by up to 0.02 eV (1.0%), a wider cell (where the site was the same) by 0.05 eV (2.3%), and more held layers by 0.06 eV (2.9%), where the percentages are of those energies' mean size.", "series": ["Thermal ALD on Ir(111) with Si2H6, in which the metal's precursor changes", "Thermal ALD on Ir(111) from Ir(Me-amd)(CO)2, in which the co-reactant changes", "Thermal ALD from Ir(Me-amd)(CO)2 and Si2H6, in which the film or its face changes"], "conditions": "Ir(Me-amd)(CO)2 at 10 Pa for 2 s, then Si2H6 at 100 Pa for 10 s, each followed by 5 s in vacuum.", "method": {"slab": "The slab was cut from the crystal at rev-vdW-DF2's lattice (a = 3.859 Å), and is 11.1 Å thick, with its lowest 67% of atoms held.", "dft": "Plane-wave PAW DFT in our DFT code. Each adsorbed fragment and each step was calculated alone on a slab about 11 to 14 Å wide. Learned potentials proposed poses and paths, and rev-vdW-DF2 gave the structures and the adsorbates' harmonic vibrations. r²SCAN+rVV10, optB88-vdW and RPBE are single points on those. optB88-vdW is close kin to rev-vdW-DF2, so their agreement shows little. RPBE has no dispersion, and can leave a molecule unbound on those structures, which acts as a false barrier to its landing, so its kinetics means little for bulky precursors.", "network": "The steps were listed by rule: the loss of each ligand, the scissions of small fragments, chosen transfers of H and of ligands, and the ways to volatile products. A step outside that list may be faster. A metal complex or silane that any of our cycles doses is taken only in the pose in which it lands, even where a step makes it on the face. Some have a form that is lower by 0.2 to about 2 eV, so such a step can be far too slow. A larger ligand breaks down only by the one or two routes that a rough search with the learned potential PET-MAD found easiest, and takes H in one order. That choice matters: for one Ru precursor, adding other cycles' carbon fragments cut the growth 7 to 600 times, and the precursor's own deposition thousands of times.", "rates": "Harmonic transition-state theory, on the adsorbates' own modes less a saddle's lowest, with those under 50 cm⁻¹ raised to that, and ideal gases with their full entropy. There's no tunnelling, and equivalent paths count once. Diffusion and a molecule's landing in its adsorbed state are assumed to have no barrier. An atom joins or leaves a solid, with no barrier, as a bare adatom. On a flat face a lone one usually lies well above the solid, so the last ligand may leave more easily at a real step or island. A metal atom can also do so with one of the face's O, as at a kink, and in a further run with one halogen. Either can give etching, which may or may not be real. Where DFT's layers of a compound film's own elements, or of Al or Zn, gather into islands, atoms also pass straight between those and the solids, which can speed etching as well as growth, though a step's values are a lone adatom's. Other atoms first have to leave theirs.", "simulation": "Our own mean-field rate equations, with 15 sites a nm² and nothing fitted to measurements, ran from the clean face for up to 100 cycles. Residues can go on building up for thousands, so even a growth that isn't marked as still changing may later fall, or stop. By-products never return, one with a metal, Si or B but no C or H leaves no faster than its vapour pressure in that functional allows (where it isn't also a reactant, and the calculated solids and 100 Pa of O2 can make it up; RPBE's is often many powers of ten above the others', and can give false etching), and the face keeps its structure. In a cycle, residues stay on top and block the face, and a solid that their chemical potentials favour is only noted. The precursor was also run by itself, on the steps that all its cycles on this face share, and once more with its metal's carbides, nitrides, oxides and phosphides free to grow and one atomic layer of the film within reach. Any carbon of its own can also become graphite, with no barrier, in a third such run, and in no other. In those three its own O, and its N except on a nitride, are crowded as its other fragments are. No other solid has a surface of its own, so the model can miss the growth of an oxide that ends a real window. The cycles ended sooner only where they repeated exactly, or were very slow to integrate. Any others are marked as still changing if their deposit varied by over 5% plus 0.005 atoms a nm² in the last 30, unless they swing. A swing's mean can depend on the time steps. Si or B that nothing takes up stays adsorbed, so its dose limits itself by assumption. Bare foreign adatoms that are under 1e-20 a site name no solid, unless the face also holds islands of them, or bare carbon chains.", "crowding": "A fragment's binding weakens as in DFT's layers of it, or of one with the same two or more atoms other than H, and steeply beyond the densest, which a small cell can make too sharp for a large ligand. Any other, and NH3, is raised by the layer's spreading pressure times its van der Waals footprint, and if it's volatile by at most its binding. Any attraction in DFT's layers is left out, unless single atoms gather into islands. A gas with a calculated vapour pressure counts as volatile above 1e-4 Pa, a sharp switch that can itself start or stop the growth. Only this cycle's own layers lend their curves, so another cycle on this face may crowd the same fragment differently. A molecule that may lie on top of the layer takes almost no room, so one that evaporates slowly can pile up past a layer. A metal complex's saddle is raised as its reactants are, and any other by the mean of its two sides. There are no hydrogen bonds between unlike species, so NH3 and H2O are hindered too much. In 5678 of our rev-vdW-DF2 calculations of a fragment or a saddle in a layer of another, made after this rule was chosen, the mean rise was 0.52 eV, and 0.80 eV by this rule, whose mean error was 0.50 eV (77% of the rises' mean size). 40% of those layers were of O, CO, Cl or F, and 75% on pure metals. A full layer can jam, since a step's products need their whole size in it, which can give a false lack of growth. Growth can be very sensitive to those sizes: making one residue 7% smaller cut one cycle's a hundredfold, and giving fragments that differ only in H their own sizes, in place of one, moved some onsets by over 200 K, in several functionals alike. The model also assumes that H crowds only H, that bare metal atoms crowd only each other, that a co-reactant's own O, N, halogen, Si, B, Al or Zn species crowd only each other (but for O beside a halide or oxide precursor), and that all the rest crowd each other. In DFT's layers those groups do crowd each other. The assumption stands in for a real layer's defects and for reactions on top of it, so the groups' amounts can add up to more than a real face holds. One further run has a single group. Where a layer was calculated in two cells, and its lone fragment binds more strongly in the wider one than in the narrower, that gain is left out, as is any smaller repulsion."}, "checks_against_measurements": ["This model missed our pass mark against published processes (70% of each outcome right, and temperatures within 50 K, better than guessing their median and 75% in order). So did an earlier version, whose cases guided its changes. It ran at its own doses, on flat faces, and is fitted to no case, but wasn't built blind to any. Growth counted, self-limited or not, at any temperature that the paper tried, unless one foreign solid stayed favoured. The figures are rev-vdW-DF2's. Its new cases are too few for a pass. Of 6 processes that grew the metal, it grew it in 3, but all of those are just old cases with one more dose. In 6 that grew an oxide or a nitride, it grew no metal, but nothing else either. For 7 precursors, its temperatures of decomposition were a mean 219 K from the published ones (42% of the absolute temperature; +162 K with its sign), or 120 K (23%; +40 K) if their carbon can become graphite, against 85 K for guessing their median. Many of the published ones are only upper bounds, and one is disputed. On the old cases, which are no test of the changes, it grew the metal in 19 of the 24 that did (RPBE in 4, and rev-vdW-DF2 in 2 if every adsorbate crowds every other), and wrongly in 3 of the 11 that didn't. It was off by 78 K (16%; +58 K) in 18 lowest reported temperatures of growth, against 47 K for guessing, and by 267 K (50%; +255 K) in 8 of decomposition, or 126 K (24%; +37 K) with graphite, against 86 K. Temperatures outside 50 to 650 °C count as those ends, and without graphite 9 of the 15 precursors didn't decompose below 650 °C. Most of the processes that grew the metal burn the ligands of Ru, Rh or Ir, and none confirms the model's growth from a chloride, or of a silicide or an aluminide.", "Against the tabulated enthalpies of 26 whole reactions of 12 precursors (halides, carbonyls and RuO₄), for each molecule of precursor, the mean absolute error was 1.57 eV (47% of the mean size) in rev-vdW-DF2, 1.59 (47%) in r²SCAN+rVV10, 1.94 (57%) in optB88-vdW and 1.76 (52%) in RPBE. Every one was too far uphill in every method, so the methods' spread doesn't show this error. VASP repeated three of them in all but RPBE, and was a further 0.05 to 0.36 eV uphill (2% to 13% of the error). In rev-vdW-DF2, 93 differences between them of over 0.3 eV (5.1 on average) were 15% off, and 95% had the right sign. So rev-vdW-DF2 missed our pass mark (0.5 eV and 15%). For 3 that burn two precursors' ligands, the mean absolute error was 5.53 eV (8.9% of the mean size) in rev-vdW-DF2, 4.46 (7.1%) in r²SCAN+rVV10, 5.67 (9.1%) in optB88-vdW and 4.88 (7.8%) in RPBE. So rev-vdW-DF2 missed our pass mark (the same).", "Against 15 barriers of small molecules on Ru, Rh, Ir and NiAl, derived from measurements (three are those of functionals that match molecular beams, one of them RPBE), the mean absolute error was 0.41 eV (46% of the mean size) in rev-vdW-DF2, 0.50 (55%) in r²SCAN+rVV10, 0.35 (39%) in optB88-vdW and 0.16 (18%) in RPBE. On average rev-vdW-DF2 put the 7 from the gas 0.56 eV (77%) too low, the 5 splittings on the surface 0.29 eV (31%) too low and the 3 recombinations 0.28 eV (22%) too high. In rev-vdW-DF2, 29 differences between them of over 0.2 eV (0.87 on average) were 58% off, and 86% had the right sign. So rev-vdW-DF2 missed our pass mark (0.2 eV and 25%, with differences under 50% off and 85% right in sign). RPBE met it. Trends between faces are barely tested. No measured case had a halogen, a precursor or a large ligand, or was on Mo or a silicide.", "Against 9 binding energies of H, O and small molecules on Ru, Rh and Ir, derived from measurements, the mean absolute error was 0.33 eV (29% of the mean size) in rev-vdW-DF2, 0.49 (43%) in r²SCAN+rVV10, 0.33 (29%) in optB88-vdW and 0.29 (25%) in RPBE. In rev-vdW-DF2, all of them were too strong. RPBE's error is mostly that of NH₃ and two alkanes, which it binds too weakly or not at all. In rev-vdW-DF2, 7 differences between them of over 0.2 eV (0.61 on average) were 25% off, and 100% had the right sign. So rev-vdW-DF2 missed our pass mark (0.2 eV and 25%, with differences under 50% off and 85% right in sign). Trends between faces are barely tested. No measured case had a halogen, a precursor or a large ligand, or was on Mo or a compound."], "this_network": {"fragments": 101, "steps": {"with a saddle": 142, "with no saddle on their lowest proposed path": 5, "with an estimated top": 7, "dropped, since a fragment of theirs falls apart by itself": 5}, "layers": 19}, "how_steps_are_given": "Each functional's list is the reaction energy and the barrier (electronic, in eV), and log10 of the rate constant per second at 200, 300 and 400 °C. All are for the bare face, and count from reactants that lie apart, so crowding changes them. A rate is the constant times each reactant's coverage, and a landing's is for one site at its dose's pressure. The bonds and the prefactor are rev-vdW-DF2's, and the prefactor goes with the electronic barrier at 300 °C. The lists of fastest steps rank only scissions, chosen transfers and desorption, and not additions or most other reverse steps, which may be faster.", "cycle": {"simulation": "rev-vdW-DF2's at 175 °C", "outcome": "unlimited growth, with solid Si3N4 favoured", "its last cycle's balance for each Ir atom, to two figures, without traces but with side reactions, which an endless supply of gas can make huge": "Ir(Me-amd)(CO)2(g) → Ir(s) + 0.92 CH3NC(CH3)NCH2(g) + 0.13 CH3CN(g) + 0.069 HCN(g) + 2 CO(g) + 0.63 H2(g)", "doubt": "For its gases to leave at 175 °C, the model's crowding has to weaken their binding: CH3NC(CH3)NCH2's by at least 1.4 eV. On a real face they may stay, or react in another way.", "route": "One closed route along that cycle's net flows, for one unit of Ir. Others run beside it, so its net reaction needn't be the balance. On balance this route takes up no Si2H6.", "net": {"reaction": "Ir(Me-amd)(CO)2(g) → Ir(s) + CH3NC(CH3)NCH2(g) + 2 CO(g) + 1/2 H2(g)", "electronic energy, and free energy at 200, 300 and 400 °C with each gas at 1 bar, in eV": {"rev-vdW-DF2": [2.55, 0.64, 0.3, -0.04], "r²SCAN+rVV10": [2.72, 0.8, 0.46, 0.12], "optB88-vdW": [2.55, 0.63, 0.29, -0.05], "RPBE": [2.53, 0.61, 0.27, -0.07]}, "agreement": "The functionals agree on the sign at 300 °C, where they differ by up to 0.19 eV, or 58% of its mean size.", "by_other_methods": {"about": "Enthalpy at 298 K, partly from measurement. The gases and the solid's free atoms are in each method, in Gaussians, with rev-vdW-DF2's vibrations. The atoms condense by their elements' measured enthalpies of sublimation (CRC Handbook, 2000), and a compound forms from its elements in rev-vdW-DF2. It has no spin–orbit coupling, whose lowering of a heavy atom would put deposition further downhill. No rate or simulation uses it. Against the tabulated enthalpies of 12 reductions of gaseous halides and oxides by H₂, the mean absolute error was 0.46 eV (20% of the mean size) in ωB97M-V, 0.55 (23%) in ωB97M(2) and 0.35 (15%) in CCSD(T). So ωB97M-V missed our pass mark (0.5 eV and 15%). On the 26 reactions by which the slabs' methods were checked, the mean absolute error was 0.72 eV (21% of the mean size) in ωB97M-V, 0.85 (25%) in ωB97M(2) and 0.32 (9.4%) in CCSD(T). On the 3 that burn ligands, the mean absolute error was 1.68 eV (2.7% of the mean size) in ωB97M-V, 1.68 (2.7%) in ωB97M(2) and 0.32 (2.1%) in CCSD(T) (on the 1 that gave a value). No scored case had Rh or Ir.", "enthalpy_at_25_°C_eV": {"CCSD(T)": 2.01, "ωB97M-V": 1.7, "ωB97M(2)": 2.52}}}, "doses": [{"dose": "Ir(Me-amd)(CO)2", "sum": "Ir(Me-amd)(CO)2(g) → Ir(s) + CH3NC(CH3)NCH2(g) + 2 CO(g) + 1/2 H2(g)", "steps": [{"step": "Ir(Me-amd)(CO)2(g) → Ir(Me-amd)(CO)2*", "rev-vdW-DF2": [-3.39, 0.0, 3.6, 3.6, 3.6], "r²SCAN+rVV10": [-3.96, 0.0, 3.6, 3.6, 3.6], "optB88-vdW": [-3.36, 0.0, 3.6, 3.6, 3.6], "RPBE": [-1.46, 0.0, 3.6, 3.6, 3.6]}, {"step": "Ir(Me-amd)(CO)2* → Ir(CH3NC(CH3)NCH2)(CO)2* + H*", "rev-vdW-DF2": [-0.35, 0.47, 6.1, 6.7, 7.1], "r²SCAN+rVV10": [-0.49, 0.4, 6.9, 7.3, 7.6], "optB88-vdW": [-0.21, 0.52, 5.6, 6.3, 6.8], "RPBE": [0.4, 1.27, -2.5, -0.4, 1.1], "bonds_at_the_saddle": "C–H 1.64 Å", "log10_prefactor": 10.8}, {"step": "Ir(CH3NC(CH3)NCH2)(CO)2* → Ir(CO)2* + CH3NC(CH3)NCH2*", "rev-vdW-DF2": [-0.12, 0.28, 9.3, 9.9, 10.2], "r²SCAN+rVV10": [-0.11, 0.29, 9.2, 9.7, 10.1], "optB88-vdW": [-0.2, 0.27, 9.4, 10.0, 10.3], "RPBE": [-0.58, 0.25, 9.6, 10.1, 10.5], "bonds_at_the_saddle": "Ir–C 2.21 Å", "log10_prefactor": 12.3}, {"step": "CH3NC(CH3)NCH2* → CH3NC(CH3)NCH2(g)", "rev-vdW-DF2": [3.32, 3.32, -14.9, -9.0, -4.8], "r²SCAN+rVV10": [3.77, 3.77, -19.8, -13.0, -8.2], "optB88-vdW": [3.23, 3.23, -13.9, -8.1, -4.1], "RPBE": [1.62, 1.62, 3.2, 6.0, 8.0], "log10_prefactor": 20.2}, {"step": "Ir(CO)2* → Ir(CO)* + CO*", "rev-vdW-DF2": [-0.04, 0.29, 9.3, 9.8, 10.2], "r²SCAN+rVV10": [-0.11, 0.22, 10.0, 10.4, 10.7], "optB88-vdW": [-0.03, 0.3, 9.2, 9.7, 10.1], "RPBE": [0.04, 0.43, 7.8, 8.6, 9.2], "bonds_at_the_saddle": "Ir–C 2.98 Å", "log10_prefactor": 12.4}, {"step": "Ir(CO)* → Ir* + CO*", "rev-vdW-DF2": [0.11, 0.48, 7.4, 8.2, 8.8], "r²SCAN+rVV10": [0.08, 0.45, 7.6, 8.4, 9.0], "optB88-vdW": [0.12, 0.52, 6.9, 7.9, 8.5], "RPBE": [0.26, 0.73, 4.7, 6.0, 7.0], "bonds_at_the_saddle": "Ir–C 2.27 Å", "log10_prefactor": 12.4}, {"step": "CO* → CO(g)", "times": "2", "rev-vdW-DF2": [2.18, 2.18, -6.5, -2.7, 0.0], "r²SCAN+rVV10": [2.43, 2.43, -9.2, -4.8, -1.8], "optB88-vdW": [2.13, 2.13, -6.0, -2.3, 0.4], "RPBE": [1.8, 1.8, -2.5, 0.7, 2.9], "log10_prefactor": 16.5}, {"step": "2 H* → H2*", "times": "1/2", "rev-vdW-DF2": [0.96, 1.01, 4.0, 6.0, 7.3], "r²SCAN+rVV10": [1.18, 1.19, 2.2, 4.4, 6.0], "optB88-vdW": [0.88, 0.95, 4.7, 6.5, 7.8], "RPBE": [0.77, 0.93, 4.9, 6.7, 7.9], "bonds_at_the_saddle": "H–H 0.76 Å", "log10_prefactor": 14.9}, {"step": "H2* → H2(g)", "times": "1/2", "rev-vdW-DF2": [0.05, 0.05, 11.1, 11.0, 11.0], "r²SCAN+rVV10": [0.06, 0.06, 11.0, 10.9, 10.9], "optB88-vdW": [0.06, 0.06, 11.0, 10.9, 10.9], "RPBE": [-0.02, 0.0, 11.8, 11.6, 11.5], "log10_prefactor": 11.4}, {"step": "Ir* → Ir(s)", "reaction_energy_eV": {"rev-vdW-DF2": -1.83, "r²SCAN+rVV10": -1.93, "optB88-vdW": -1.73, "RPBE": -1.72}}]}]}, "competing_reactions": {"fastest_steps_of_each_reactant_and_ligand": {"Ir(Me-amd)(CO)2*": [{"step": "Ir(Me-amd)(CO)2* → Ir(Me-amd)(CO)* + CO*", "rev-vdW-DF2": [-0.36, 0.07, 8.9, 9.0, 9.0], "r²SCAN+rVV10": [-0.52, 0.0, 10.0, 9.9, 9.8], "optB88-vdW": [-0.37, 0.14, 8.1, 8.3, 8.4], "RPBE": [0.11, 0.82, 0.9, 2.3, 3.4], "bonds_at_the_saddle": "Ir–C 2.39 Å", "log10_prefactor": 9.5}, {"step": "Ir(Me-amd)(CO)2* → Ir(CO)2* + Me-amd*", "note": "Its top is the highest of several saddles.", "rev-vdW-DF2": [-0.12, 0.31, 7.0, 7.6, 8.0], "r²SCAN+rVV10": [-0.17, 0.24, 7.7, 8.2, 8.5], "optB88-vdW": [-0.16, 0.33, 6.8, 7.4, 7.9], "RPBE": [-0.07, 0.81, 1.7, 3.2, 4.3], "bonds_at_the_saddle": "Ir–N 2.21 Å", "log10_prefactor": 10.3}, {"step": "Ir(Me-amd)(CO)2* → Ir(CH3NC(CH3)NCH2)(CO)2* + H*", "values": "as above"}, {"step": "Ir(Me-amd)(CO)2* → Ir(Me-amd)(CO)2(g)", "rev-vdW-DF2": [3.39, 3.39, -16.7, -10.5, -6.2], "r²SCAN+rVV10": [3.96, 3.96, -22.7, -15.5, -10.4], "optB88-vdW": [3.36, 3.36, -16.3, -10.2, -6.0], "RPBE": [1.46, 1.46, 3.9, 6.5, 8.3], "log10_prefactor": 19.3}], "Me-amd*": [{"step": "Me-amd* → CH3NC(CH3)NCH2* + H*", "rev-vdW-DF2": [-0.35, 0.68, 7.0, 8.0, 8.8], "r²SCAN+rVV10": [-0.44, 0.63, 7.5, 8.5, 9.2], "optB88-vdW": [-0.25, 0.82, 5.5, 6.8, 7.7], "RPBE": [-0.11, 0.92, 4.4, 5.9, 7.0], "bonds_at_the_saddle": "C–H 1.41 Å", "log10_prefactor": 14.0}], "CO*": [{"step": "CO* → CO(g)", "values": "as above"}, {"step": "CO* → C* + O*", "rev-vdW-DF2": [1.25, 3.12, -20.5, -14.8, -10.8], "r²SCAN+rVV10": [1.18, 3.24, -21.8, -15.9, -11.8], "optB88-vdW": [1.36, 3.23, -21.7, -15.8, -11.7], "RPBE": [1.66, 3.49, -24.5, -18.1, -13.6], "bonds_at_the_saddle": "C–O 1.82 Å", "log10_prefactor": 12.6}]}, "the_precursor_alone": {"about": "One dose and purge of the precursor on the clean face at 400 °C, in rev-vdW-DF2's simulation.", "gases_given_off_less_taken_up_per_nm2": {"CO(g)": 350, "Ir(Me-amd)(CO)2(g)": -180, "H2(g)": 150, "CH3NC(CH3)NCH2(g)": 140, "HCN(g)": 39, "CH3CN(g)": 38, "C2H2(g)": 16}, "left_on_each_nm2": {"C*": 3.0, "CH*": 1.3, "C2*": 1.0, "CHC*": 0.31}, "one_of_its_routes": "Ir(Me-amd)(CO)2(g) → Ir(s) + CH3NC(CH3)NCH2(g) + 2 CO(g) + 1/2 H2(g)", "steps": [{"step": "Ir(Me-amd)(CO)2(g) → Ir(Me-amd)(CO)2*", "values": "as above"}, {"step": "Ir(Me-amd)(CO)2* → Ir(Me-amd)(CO)* + CO*", "values": "as above"}, {"step": "Ir(Me-amd)(CO)* → Ir(Me-amd)* + CO*", "rev-vdW-DF2": [0.04, 0.57, 8.9, 9.9, 10.7], "r²SCAN+rVV10": [0.1, 0.67, 7.8, 9.1, 10.0], "optB88-vdW": [0.02, 0.54, 9.3, 10.3, 11.0], "RPBE": [-0.7, 0.0, 13.0, 13.1, 13.1], "bonds_at_the_saddle": "Ir–C 2.47 Å", "log10_prefactor": 15.0}, {"step": "Ir(Me-amd)* → Ir* + Me-amd*", "rev-vdW-DF2": [0.26, 0.58, 4.8, 5.9, 6.6], "r²SCAN+rVV10": [0.22, 0.55, 5.0, 6.0, 6.8], "optB88-vdW": [0.27, 0.55, 5.0, 6.0, 6.8], "RPBE": [0.82, 1.25, -2.4, -0.1, 1.6], "bonds_at_the_saddle": "Ir–N 2.60 Å", "log10_prefactor": 10.9}, {"step": "Me-amd* → CH3NC(CH3)NCH2* + H*", "values": "as above"}, {"step": "CH3NC(CH3)NCH2* → CH3NC(CH3)NCH2(g)", "values": "as above"}, {"step": "CO* → CO(g)", "times": "2", "values": "as above"}, {"step": "2 H* → H2*", "times": "1/2", "values": "as above"}, {"step": "H2* → H2(g)", "times": "1/2", "values": "as above"}, {"step": "Ir* → Ir(s)", "values": "as above"}]}, "by_thermodynamics": {"about": "Each reactant's most favourable overall reaction by itself or with the film, whatever its rate, among the calculated solids and this network's gases, by rev-vdW-DF2's free energy at 300 °C.", "Ir(Me-amd)(CO)2": {"reaction": "Ir(Me-amd)(CO)2(g) → Ir(s) + 11/4 C(s) + CO2(g) + N2(g) + 9/4 CH4(g)", "electronic energy, and free energy at 200, 300 and 400 °C with each gas at 1 bar, in eV": {"rev-vdW-DF2": [-2.71, -4.66, -5.02, -5.37], "r²SCAN+rVV10": [-2.84, -4.79, -5.15, -5.5], "optB88-vdW": [-2.67, -4.62, -4.98, -5.33], "RPBE": [-2.54, -4.49, -4.85, -5.2]}, "agreement": "The functionals agree on the sign at 300 °C, where they differ by up to 0.30 eV, or 6% of its mean size."}, "Si2H6": {"reaction": "6 Ir(s) + Si2H6(g) → 2 Ir3Si(s) + 3 H2(g)", "electronic energy, and free energy at 200, 300 and 400 °C with each gas at 1 bar, in eV": {"rev-vdW-DF2": [-3.38, -4.38, -4.56, -4.74], "r²SCAN+rVV10": [-3.64, -4.63, -4.82, -5.0], "optB88-vdW": [-3.03, -4.03, -4.21, -4.39], "RPBE": [-3.05, -4.04, -4.22, -4.41]}, "agreement": "The functionals agree on the sign at 300 °C, where they differ by up to 0.61 eV, or 14% of its mean size."}}, "decomposition_in_the_gas": {"method": "Single points in Gaussian bases in our DFT code, on PBE0-D3(BJ) structures, for the single steps that a search with the learned potential OrbMol-v2 found likeliest. Saddles have transition-state theory's rates, and bonds that break without one a ceiling, from rejoining at every collision. The rates are for 10 Pa of the vapour in 100 Pa of N2, and are forward ones alone, so less is lost where the products rejoin. Surfaces, chains and routes of several steps aren't counted, and can be far faster. Against 5 measured rates of silanes' and aluminium alkyls' eliminations at high pressure, the rates were off by a mean factor of 18.1 in ωB97M-V, 19.8 in PBE0-D3(BJ) and 86.0 in r²SCAN-D4. As free-energy barriers, in ωB97M-V, 8 differences between them of over 0.2 eV (0.68 on average) were 29% off, and 100% had the right sign. So ωB97M-V missed our pass mark (tenfold, with differences under 50% off and 85% right in sign). No transition metal's rate was checked, nor the slowing at low pressure. These rates aren't in the simulation.", "Ir(Me-amd)(CO)2": {"fastest_at_400_°C": "Ir(Me-amd)(CO)2 → Ir(Me-amd)(CO) + CO", "log10 of a ceiling on the calculated channels' forward rate per second at 200, 300 and 400 °C": {"ωB97M-V": [-10.6, -5.5, -1.9], "PBE0-D3(BJ)": [-13.8, -8.2, -4.2], "r²SCAN-D4": [-14.9, -9.1, -5.0], "ωB97M(2)": [-12.5, -7.1, -3.3], "CCSD(T)": [-11.4, -6.2, -2.5]}}, "Si2H6": {"fastest_at_400_°C": "Si2H6 → SiH4 + SiH2", "doubts": ["Some of these results are doubtful; see the notes after them."], "log10 of the calculated channels' forward rate per second at 200, 300 and 400 °C": {"ωB97M-V": [-7.6, -3.8, -1.2], "PBE0-D3(BJ)": [-9.8, -5.4, -2.5], "r²SCAN-D4": [-9.9, -5.5, -2.6], "ωB97M(2)": [-8.0, -4.1, -1.5], "CCSD(T)": [-8.0, -4.1, -1.5]}, "notes_on_the_results": {"doubts": ["This molecule is one of the check's. At 327 °C and high pressure, ωB97M-V's rate for single molecules is 25 times too fast."]}}}}, "simulated_growth": {"about": "Simulated every 25 °C. Growth is the metal's atoms a nm² in the last cycle, and counts from 0.15. It's unlimited, as in chemical vapour deposition, if it's over 30 or if a dose of the precursor by itself still deposits over a quarter as much after 200 to 1,900 s of it, on the shared steps, which lack any traps or routes that this cycle's add. That deposit may then still be changing, by tenfold or more. What one reactant deposits otherwise is named at about that share, and etching is a net loss of the metal. Such rates assume an endless supply of gas. Self-limited growth needn't be saturated, since the cycle may clear the residues that stop a reactant by itself. A window is where growth is self-limited, the metal's share of the deposit is within 9 at.% of the film's, the precursor doesn't go on depositing with its residues, and no foreign solid is named. One is named only if it's favoured at the end of every dose (in unlimited growth, of the precursor's), among the elements and the incomplete set of compounds, nearly all binary, that were calculated. The face also has to hold over one atom a nm² of each of its foreign elements, even if only in whole ligands, so a solid may be favoured within a window too. Of several, the one that gains most for each of its atoms is named, though another may be more stable. All four functionals put every checked deposition from a halide, a carbonyl or RuO4 too far uphill, by about half of its enthalpy's mean size, so a lack of growth, or etching, may be false even where they agree.", "doubt": "The precursor's carbon has no sink in the model's main runs, so any that stays shuts the face, and limits the growth by assumption. A lack of deposition by the precursor alone, or a window's upper end, is therefore no sign that it's stable. In the other limit, if its carbon can also become graphite with no barrier, which may be too easy, the precursor alone first goes on depositing at 175 °C in rev-vdW-DF2. Only bare C atoms and chains become graphite, so any other fragments can jam the face, and delay that by over 100 K. Growth counts as self-limited at 650 °C in RPBE, though it's unlimited at a lower temperature. Only thresholds tell the two apart, so it may still rise in step with the dose.", "rev-vdW-DF2": {"outcomes": {"50 to 75 °C": "no growth of Ir, with solid Ir3Si4 favoured", "100 to 150 °C": "no growth of Ir, with solid Si3N4 favoured", "175 °C": "unlimited growth, with solid Si3N4 favoured", "200 to 225 °C": "no growth of Ir, with solid Si3N4 favoured", "250 to 650 °C": "unlimited growth, with solid SiC favoured"}, "°C": [100, 150, 200, 250, 300, 350, 400], "Ir in a cycle": [0.019, 0.07, 0.093, 0.24, 3.4, 30, 170], "Ir from the precursor alone, with no sink for its carbon": [0.025, 0.022, 0.056, 0.21, 2.4, 26, 170], "Ir from the precursor alone, if its residues can form solids, and its carbon graphite, with no barrier": [0.025, 0.026, 0.55, 5.0, 35, 300, 1600], "still_changing_in_the_last_cycle": "175 to 200 °C", "earlier_cycles_that_did_grow_where_the_last_doesn't,_if_ten_or_more": {"200 °C": 72, "225 °C": 25}, "C left in broken ligands by its first dose": [7.5, 12, 14, 8.9, 11, 11, 7.0], "at_150_°C_where_the_cycles_give_no_growth": {"left_on_each_nm2": {"Si*": 16, "CHNC(CH3)NC*": 3.3, "CHCNCH*": 0.21}, "most_limiting_step": "Ir(Me-amd)(CO)2* → Ir(CH3NC(CH3)NCH2)(CO)2* + H*, in the dose and purge of Ir(Me-amd)(CO)2. Its barrier on the bare face is 0.47 eV. Made ten times faster both ways, it raises the growth a few cycles later from 0.07 to 0.26, the most of 8 tried that pile up no residue. Over the last 20 of 200 more cycles the mean growth is 0.22 with that haste, and 0.069 without."}}, "r²SCAN+rVV10": {"outcomes": {"50 to 75 °C": "no growth of Ir, with solid Ir3Si4 favoured", "100 to 250 °C": "no growth of Ir, with solid Si3N4 favoured", "275 to 650 °C": "unlimited growth, with solid SiC favoured"}, "°C": [100, 150, 200, 250, 300, 350, 400], "Ir in a cycle": [0.0074, 0.016, 0.13, 0.12, 0.75, 5.5, 28], "Ir from the precursor alone, with no sink for its carbon": [0.0091, 0.0076, 0.072, 0.11, 0.45, 3.7, 28], "Ir from the precursor alone, if its residues can form solids, and its carbon graphite, with no barrier": [0.0091, 0.008, 0.12, 1.4, 6.5, 52, 450], "still_changing_in_the_last_cycle": "225 °C", "earlier_cycles_that_did_grow_where_the_last_doesn't,_if_ten_or_more": {"200 °C": 41, "225 °C": 51, "250 °C": 17}, "C left in broken ligands by its first dose": [8.1, 9.5, 15, 13, 7.8, 12, 8.5], "at_250_°C_where_the_cycles_give_no_growth": {"left_on_each_nm2": {"Si*": 17, "CHCNCH*": 4.2, "CH*": 0.28}, "most_limiting_step": "Ir(Me-amd)(CO)2* → Ir(CH3NC(CH3)NCH2)(CO)2* + H*, in the dose and purge of Ir(Me-amd)(CO)2. Its barrier on the bare face is 0.40 eV. Made ten times faster both ways, it raises the growth a few cycles later from 0.12 to 0.44, the most of 17 tried that pile up no residue. Over the last 20 of 200 more cycles the mean growth is 0.44 with that haste, and 0.12 without."}}, "optB88-vdW": {"outcomes": {"50 °C": "no growth of Ir, with solid Ir4Si5 favoured", "75 °C": "no growth of Ir, with solid Ir3Si4 favoured", "100 to 150 °C": "no growth of Ir, with solid Si3N4 favoured", "175 to 650 °C": "unlimited growth, with solid Si3N4 favoured"}, "°C": [100, 150, 200, 250, 300, 350, 400], "Ir in a cycle": [0.052, 0.12, 0.51, 1.6, 21, 130, 400], "Ir from the precursor alone, with no sink for its carbon": [0.03, 0.064, 0.26, 1.4, 19, 120, 400], "Ir from the precursor alone, if its residues can form solids, and its carbon graphite, with no barrier": [0.03, 0.079, 0.9, 8.7, 76, 370, 1100], "still_changing_in_the_last_cycle": "100 to 125 and 200 °C", "earlier_cycles_that_did_grow_where_the_last_doesn't,_if_ten_or_more": {"100 °C": 25, "125 °C": 20, "150 °C": 17}, "C left in broken ligands by its first dose": [7.2, 12, 13, 9.6, 10, 10, 5.7], "at_150_°C_where_the_cycles_give_no_growth": {"left_on_each_nm2": {"Si*": 17, "CHNC(CH3)NC*": 3.2, "CHCNCH*": 0.17, "CNH*": 0.16}, "most_limiting_step": "Ir(Me-amd)(CO)2* → Ir(CH3NC(CH3)NCH2)(CO)2* + H*, in the dose and purge of Ir(Me-amd)(CO)2. Its barrier on the bare face is 0.52 eV. Made ten times faster both ways, it raises the growth a few cycles later from 0.12 to 0.49, the most of 8 tried that pile up no residue. Over the last 20 of 200 more cycles the mean growth is 0.37 with that haste, and 0.12 without."}}, "RPBE": {"outcomes": {"50 to 175 °C": "no growth of Ir, with solid Ir3Si4 favoured", "200 to 275 °C": "unlimited growth, with solid Ir3Si4 favoured", "300 to 325 °C": "no growth of Ir, with solid Ir3Si4 favoured", "350 to 375 °C": "unlimited growth, with solid Ir3Si4 favoured", "400 °C": "unlimited growth, with solid Ir4Si5 favoured", "425 to 500 °C": "unlimited growth, with solid Ir3Si4 favoured", "525 to 625 °C": "no growth of Ir, with solid Ir3Si4 favoured", "650 °C": "self-limited growth, with solid Ir3Si4 favoured"}, "°C": [100, 150, 200, 250, 300, 350, 400], "Ir in a cycle": [0.0081, 0.035, 0.22, 0.22, 0.14, 0.16, 0.16], "Ir from the precursor alone, with no sink for its carbon": [0, 0.019, 0.15, 0.12, 0.051, 0.049, 0.048], "Ir from the precursor alone, if its residues can form solids, and its carbon graphite, with no barrier": [0, 0.019, 0.22, 0.42, 1.0, 0.14, 0.14], "still_changing_in_the_last_cycle": "200 and 250 to 650 °C", "earlier_cycles_that_did_grow_where_the_last_doesn't,_if_ten_or_more": {"300 °C": 85, "325 °C": 97}, "C left in broken ligands by its first dose": [0.17, 0.79, 1.4, 1.4, 1.7, 1.2, 0.97], "at_175_°C_where_the_cycles_give_no_growth": {"left_on_each_nm2": {"Si*": 16, "CO*": 2.8, "CNH*": 0.39, "CH*": 0.37}, "most_limiting_step": "None was confirmed. Making CO* → CO(g) ten times faster both ways raises the growth a few cycles later from 0.15 to 0.44, the most of 9 tried that pile up no residue, but that gain fades. Over the last 20 of 200 more cycles the mean growth is 0.16 with that haste, and 0.14 without. No other step was followed so long."}}, "rev-vdW-DF2, if every adsorbate crowds every other": {"50 to 100 °C": "no growth of Ir, with solid IrSi favoured", "125 to 225 °C": "no growth of Ir, with solid C favoured", "250 to 650 °C": "no growth of Ir, with solid IrSi favoured"}}, "one_simulated_cycle": {"about": "Cycle 100 of rev-vdW-DF2's simulation at 175 °C, on each nm². Only the largest amounts are given.", "doses": [{"dose": "Ir(Me-amd)(CO)2", "gases_given_off_less_taken_up": {"CO(g)": 0.4, "Ir(Me-amd)(CO)2(g)": -0.2, "CH3NC(CH3)NCH2(g)": 0.18, "H2(g)": 0.12, "CH3CN(g)": 0.0082, "HCN(g)": 0.0054}, "left_after_its_purge": {"Si*": 16, "CHNC(CH3)NC*": 2.0, "CHCNCH*": 1.7, "CNH*": 0.068}}, {"dose": "Si2H6", "gases_given_off_less_taken_up": {"CH3CN(g)": 0.018, "HCN(g)": 0.0085, "H2(g)": 0.0058}, "left_after_its_purge": {"Si*": 16, "CHNC(CH3)NC*": 2.0, "CHCNCH*": 1.7, "CNH*": 0.062}}]}, "simulated_window_up_to_400_°C": {"rev-vdW-DF2": "none", "r²SCAN+rVV10": "none", "optB88-vdW": "none", "RPBE": "none", "agreement": "No functional has one.", "rev-vdW-DF2, if every adsorbate crowds every other": "none"}}